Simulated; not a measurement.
{"formula": "U4Tc7Ge6", "space_group": "Im-3m", "property": "surface energy and work function", "of": {"face": "(1 0 0)", "termination": "half a plane of U4Tc2, with Ge at 0.50 Å beneath it as cut"}, "method": {"name": "r²SCAN on a slab", "program": "dft", "known_error": "In our r²SCAN tests on four faces of Fe and Ni, work functions were 0.25 to 1.0 eV too low, and Fe's mean surface energy matched measurement; other magnets' are untested."}, "notes": ["The slab was started in the crystal's magnetic order, and no other was tried at the face.", "Its f electrons can settle in other orbitals than the crystal's, which isn't checked directly. In our tests that moved a metal's surface energy by about 0.1 J/m², and made an oxide's far too high.", "The surface stress is rough: in our test on one face of a metal, it went from 0.8 to 1.9 N/m with the mesh and the thickness.", "The moments are sizes, for each element's outermost atoms, however deep those lie. Each is within a sphere whose radius is about 0.4 of its atom's shortest bond, so a change in that bond at the face changes the value by that alone.", "The cut leaves half of one plane on each side, and a face that ends in a whole plane can have very different values.", "The cut breaks 17.3 U–Ge (2.98 Å), 17.3 U–Tc (2.94 Å), 8.7 Tc–Ge (2.58 to 2.61 Å) and 5.8 Tc–Tc (2.94 Å) bonds per nm², for the two new faces together.", "The slab is bare and stoichiometric. A learned potential (PET-OMat) chose its cut and starting positions, from which r²SCAN relaxed it. A reconstruction may have been missed, and no other thickness was tried.", "The values leave out spin–orbit coupling.", "The remaining notes are on the crystal's structure and ground state.", "A partly filled 5f shell has several states in r²SCAN, and a calculation can end in one that is up to 0.1 eV per atom above the lowest, with another gap and another ranking of the magnetic orders. In our tests, r²SCAN's volumes for metals with moments on uranium ran from 4% too small to 7% too large.", "DFT can miss strong correlation in the 5f bands of uranium, so the real states at the Fermi level may be quite different.", "r²SCAN can give a metal moments that are too large, or that the real one lacks, and can choose the wrong order."], "caution": "The crystal's structure or ground state is in some doubt; see the notes after the results.", "structure": {"cell": {"a": 8.32}, "sites": [["U", "8c", 0.25, 0.25, 0.25], ["Tc", "2a", 0, 0, 0], ["Tc", "12d", 0.25, 0, 0.5], ["Ge", "12e", 0.3097, 0, 0]], "relaxed_in": "r²SCAN", "starting_structure": "a calculated one from the Materials Project", "slab": {"atoms": 51, "thickness_A": 12.5, "surface_cell": {"a": 8.32, "b": 8.32, "gamma": 90.0}}}, "values": {"surface_energy_J_per_m2": 2.28, "work_function_eV": 3.11, "tensile_surface_stress_averaged_over_directions_N_per_m": 1.0, "outer_atoms_move_out_from_slab_middle_A": {"U": -0.29, "Tc": -0.09}, "moment_within_spheres_of_topmost_atoms_μB": {"U": 1.66, "Tc": 0.3}, "their_moment_within_spheres_in_the_crystal_μB": {"U": 1.18, "Tc": 0.34}}, "ground_state": {"method": "r²SCAN", "program": "dft", "energy_above_hull_meV_per_atom": 0, "magnetic_order": "ferromagnetic"}, "notes_on_the_results": {"notes": ["Another cut of this face gives 2.16 J/m², as the mean of its two sides.", "Another cut of this face gives 2.24 J/m², as the mean of its two sides.", "The remaining notes are on the crystal's structure and ground state.", "The ground state's moments on uranium are the spins alone, without the orbital moments that spin–orbit coupling brings. The real moments on uranium, and their order, may be quite different, and in many such metals they vanish.", "Spin–orbit coupling takes the ground state's density of states at the Fermi level from 0.50 to 0.66 per eV per atom. So large a change may come from a sharp peak, and is then unreliable.", "Spin–orbit coupling takes the ground state's largest spin moment from 1.17 to 0.79 μB."]}, "run_times": {"this_property": ["The learned potential PET-OMat, first guess at the structure, which DFT may not use (17 atoms): 12 s on 4 vCPUs (Intel Xeon).", "The learned potential PET-OMat, screening and relaxations of candidate slabs, 3 runs (at most 96 atoms): from 35 s (1 face) to 1.9 min (6 faces) on 16 vCPUs, summing to 3.3 min.", "r²SCAN relaxation in a fixed cell, 6 runs (spin-polarised, cell with vacuum): from 2.6 min (34 atoms, 25 k-points, 7 steps) to 26 min (68 atoms, 15 k-points, 18 steps) on 16 vCPUs (AMD EPYC), summing to 58 min.", "r²SCAN single point, 10 runs (spin-polarised): from 97 s (34 atoms, 64 k-points, cell with vacuum) to 15 min (34 atoms, 384 k-points) on 16 vCPUs (AMD EPYC), summing to 66 min.", "Together these used 34 vCPU-hours.", "These runs were for 6 cuts of its faces together."]}}